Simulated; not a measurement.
{"subject": "Diffusion of one Ru adatom on Ru(0001) with Mn in a quarter of its top layer", "series": ["Adatoms on Ru(0001) with Mn in a quarter of its top layer, in which the adatom changes", "Ru adatoms on Ru(0001), with a solute in a quarter of its top layer, in which the solute changes"], "substrate": "The cell has Mn₄Ru₆₀ and one adatom, in 10.76 × 10.76 Å at 60°, and is 21.9 Å high. It was cut from the hcp crystal (a = 2.691 Å in PBEsol, and r²SCAN+rVV10's c/a of 1.577), with close-packed rows along x, and its lowest 32 atoms are held. The added element's arrangement is a chosen model, p(2×2), and wasn't compared with others, such as mixed, clustered or misfitted ones. In PBEsol the slab's moments of over 0.3 μB are all parallel. The clean slab was relaxed in each semilocal method, also from one random shake, which found nothing lower by over 0.02 eV. No other reconstruction was tried, whatever the real face does.", "method": {"PBEsol": "Plane-wave PAW in the DFT code, with a cutoff of 420 eV (the middle of a smooth one), 3 × 3 k-points centred on Γ, Gaussian smearing of 0.15 eV extrapolated to zero, and a dipole correction. Spin is collinear, with a free moment. Each site and saddle is converged to 0.03 eV/Å on DFT's own forces, and each saddle's DFT curvature along its path is negative or nearly zero, unless a doubt says otherwise. Forces had an SCF tolerance of 1e-6 eV an atom, which is looser than the default. Each energy had the default, and the program's search for lower electronic states. In a magnetic slab that search keeps the order of the slab's moments.", "r²SCAN+rVV10": "Converged in the same way at its own lattice constant (+0.2%), with a cutoff of 510 eV. PBEsol's points didn't give its barriers, so it had a search of its own, from those paths.", "RPBE": "Converged in the same way at its own lattice constant (+1.6%), with a cutoff of 420 eV. PBEsol's points didn't give its barriers, so it had a search of its own, from those paths.", "search": "The learned potential PET-OMat-S v1.0.0, corrected to this case's 13 PBEsol points, proposed the structures. From 9 unlike places it found 3 sites and traced 2 paths between sites, and 5 exchanges with one surface atom, of which DFT followed the lowest if it came within about 0.6 eV of the hops. Every energy here is DFT's, but which sites a saddle joins, and the stability of each point in other directions, rest on that corrected potential. An exchange that DFT didn't follow can still end far below the adatom's lowest site.", "left_out": "The energies have no zero-point or thermal part, and no spin–orbit coupling. The cell is neutral, and the surface has no defects but those named."}, "known_errors": ["No measurement on a strained, capped, alloyed or partly covered metal was compared. Against 87 measured barriers on flat faces, mostly of metals, r²SCAN+rVV10's median error is 26% (0.08 eV), more often too high than too low, which misses our mark of 20%. Between cases that share an adatom or a substrate and differ by over 0.1 eV, it has the right order in 169 of 186 pairs, with a mean error of 47% of the mean difference. The measurements have errors too, and those of different laboratories sometimes differ severalfold. On the 67 that all three have, the median errors are 25% in r²SCAN+rVV10, 26% in PBEsol and 19% in RPBE.", "Against 26 measured adsorption energies of metal atoms, nearly all on metals, r²SCAN+rVV10's median error is 26% (0.53 eV; always guessing the measured median gives 15%), and it binds too strongly in 21. That misses our mark of 10%.", "A harder search from other starts, begun on another potential, was made for 24 random cases of this sort. It changed none of 31 barriers by over 0.03 eV, and 2 more had a value in only one of the searches. Rearranged structures are only met by chance, and it met one over 0.1 eV below the usual search's lowest in 1 of those cases. In one its lowest site was 1.6 eV (20%) higher.", "In 15 random cases on flat metals, two more layers with a finer k-mesh and more vacuum changed barriers by a mean of 0.01 eV (2% of their mean size) and at most 0.03 eV, and adsorption energies by a mean of 0.04 eV (1% or less of their mean size) and at most 0.14 eV. In 1 case the larger cell gave no barrier. In one more the two cells' lowest sites were unlike structures, 2.8 eV apart.", "In 11 random cases on flat metals, a wider cell changed barriers by a mean of 0.01 eV (3% of their mean size) and at most 0.07 eV, and adsorption energies by a mean of 0.04 eV (1% of their mean size) and at most 0.11 eV. In one more the two cells' lowest sites were unlike structures, 1.1 eV apart."], "meanings": "An adsorption energy is from the clean slab and the free atom, and is negative where the atom binds. A barrier for hopping is the highest saddle on the lowest route that was found from the adatom's lowest site to a copy of it, less that site's energy. A structure counts as rearranged, and not as a site, if an atom of the slab has left its place, or if the adatom lies over 2 Å below where it would touch the slab from above (by covalent radii).", "energies_eV": {"barrier for hopping, in the easiest direction": {"PBEsol": 0.598, "r²SCAN+rVV10": 0.9, "RPBE": 0.749}, "adsorption energy": {"PBEsol": -6.397, "r²SCAN+rVV10": -5.447, "RPBE": -4.967}}, "agreement_between_methods": ["The barrier for hopping spans 0.302 eV among these 3 methods, or 40% of their mean size.", "The adsorption energy spans 1.430 eV among these 3 methods, or 26% of their mean size.", "They agree on the sign of each energy that more than one of them gives."], "rates_per_second": {"about": "At 25, 100, 250 and 400 °C, for crossing one copy of that saddle from the site that its barrier counts from, by transition-state theory with no tunnelling or recrossing. Every method takes PBEsol's prefactors, which treat the adatom alone, on a held slab, as a quantum harmonic oscillator. The prefactors haven't been checked against measurements, and an error of 0.1 eV in a barrier changes a rate 49-fold at 25 °C and 5.6-fold at 400 °C.", "hopping, in the easiest direction": {"prefactor": "3.7e12, 3.7e12, 3.7e12, 3.6e12 (from vibrations of 3.7, 3.7 and 6.6 THz at the site, and 3.9 and 6.4 THz across the saddle)", "PBEsol": "2.9e2, 3.1e4, 6.3e6, 1.2e8", "r²SCAN+rVV10": "2.3e-3, 2.6e0, 7.8e3, 6.7e5", "RPBE": "8.1e-1, 2.8e2, 2.2e5, 9.0e6", "fastest_over_slowest": "1.3e5, 1.2e4, 8.1e2, 1.8e2"}}, "routes_in_PBEsol": {"barrier for hopping, in the easiest direction": "Routes of this height span the whole plane. On the corrected potential one of them has 2 moves, of 2.7 and 2.7 Å, and advances by (-2.7, -4.7) Å."}, "sites_and_saddles_in_PBEsol": {"lowest site": {"place": "an hcp hollow (above an atom of the second layer)", "nearest_neighbours_A": "3 Ru at 2.35", "height_over_the_clean_slab's_outermost_atom_A": 1.66, "most_displaced_atom_of_the_slab": "Ru, by 0.15 Å", "adatom's_Bader_charge_e": -0.08, "adatom's_Hirshfeld_moment_muB_along_the_top_layer's": 0.29, "change_in_the_work_function_eV": -0.37, "atoms_around_the_adatom_A": "Ru 0.00 0.00 0.00; Ru 1.47 -0.85 -1.63; Ru 0.00 1.69 -1.63; Ru -1.47 -0.85 -1.63; Mn 2.71 1.57 -1.63; Mn 0.00 -3.13 -1.63; Mn -2.71 1.57 -1.63; Ru 0.00 0.00 -3.75"}, "saddle of the hop": {"energy_over_the_lowest_site_eV": 0.598, "place": "0.4 Å from a bridge", "nearest_neighbours_A": "2 Ru at 2.30, 1 Mn at 2.55", "height_over_the_clean_slab's_outermost_atom_A": 1.71, "most_displaced_atom_of_the_slab": "Ru, by 0.17 Å", "adatom's_Bader_charge_e": -0.15, "adatom's_Hirshfeld_moment_muB_along_the_top_layer's": -0.22, "change_in_the_work_function_eV": -0.35, "adatom's_rough_share_of_the_motion_along_the_path": 0.88, "atoms_around_the_adatom_A": "Ru 0.00 0.00 0.00; Ru 1.51 0.36 -1.70; Ru -1.51 0.36 -1.70; Mn 0.00 -1.98 -1.60; Ru 0.00 2.69 -1.72; Ru 2.72 -1.98 -1.74; Ru -2.72 -1.98 -1.74; Ru 0.00 1.14 -3.81; Ru 1.34 -1.18 -3.80; Ru -1.34 -1.18 -3.80; Mn 2.70 2.72 -1.72; Mn -2.70 2.72 -1.72"}, "other site 1": {"energy_over_the_lowest_site_eV": 0.106, "place": "0.4 Å from an hcp hollow (above an atom of the second layer)", "nearest_neighbours_A": "1 Mn at 2.16, 2 Ru at 2.40", "height_over_the_clean_slab's_outermost_atom_A": 1.53, "most_displaced_atom_of_the_slab": "Mn, by 0.25 Å", "adatom's_Bader_charge_e": -0.14, "adatom's_Hirshfeld_moment_muB_along_the_top_layer's": -0.1, "change_in_the_work_function_eV": -0.31, "atoms_around_the_adatom_A": "Ru 0.00 0.00 0.00; Mn 1.24 -0.71 -1.62; Ru -1.74 -0.66 -1.52; Ru -0.30 1.83 -1.52; Ru -0.28 -2.89 -1.55; Ru 2.37 1.69 -1.55; Ru -0.30 0.17 -3.61; Ru -3.02 1.74 -1.56; Ru 3.71 -0.60 -1.57; Ru 2.38 -2.92 -1.57"}}, "in_the_other_searches": {"r²SCAN+rVV10": {"lowest site": {"place": "an hcp hollow (above an atom of the second layer)", "nearest_neighbours_A": "3 Ru at 2.38", "size_of_the_adatom's_moment_muB": 1.21}, "saddle of the easiest hop": {"place": "0.2 Å from a bridge", "nearest_neighbours_A": "1 Ru at 2.33, 1 Mn at 2.35, 1 Ru at 2.71", "size_of_the_adatom's_moment_muB": 1.81}}, "RPBE": {"lowest site": {"place": "an hcp hollow (above an atom of the second layer)", "nearest_neighbours_A": "3 Ru at 2.39", "size_of_the_adatom's_moment_muB": 0.4}, "saddle of the easiest hop": {"place": "0.3 Å from a bridge", "nearest_neighbours_A": "1 Mn at 2.28, 1 Ru at 2.35, 1 Ru at 2.64", "size_of_the_adatom's_moment_muB": 0.74}}}, "clean_surface": {"work_function_eV": {"PBEsol": 5.01, "r²SCAN+rVV10": 4.92, "RPBE": 4.65}, "top_layer's_d_band_centre_from_the_Fermi_level_eV": {"PBEsol": {"Mn": -0.55, "Ru": -1.44}}, "largest_Hirshfeld_moment_of_an_atom_muB": {"PBEsol": 2.95, "r²SCAN+rVV10": 3.89, "RPBE": 3.46}}, "free_atom": {"moment_muB": {"PBEsol": 4.0, "r²SCAN+rVV10": 4.0, "RPBE": 4.0}}, "run_times": ["r²SCAN+rVV10 relaxation of a bulk metal in the DFT code (2 atoms): 12 s on 8 vCPUs (AMD EPYC).", "r²SCAN+rVV10 relaxation of a clean slab (64 atoms): 424 s on 16 vCPUs (AMD EPYC).", "PBEsol relaxation of a bulk metal in the DFT code (2 atoms): 8 s on 8 vCPUs (AMD EPYC).", "PBEsol relaxation of a clean slab, 2 runs (64 atoms): 41 to 167 s each on 16 vCPUs (AMD EPYC).", "search for sites and paths on the learned potential PET-OMat-S v1.0.0 (65 atoms): 161 s on 8 vCPUs (AMD EPYC).", "PBEsol single points that steer the search in the DFT code, 3 runs (65 atoms): 220 to 227 s each on 16 vCPUs (AMD EPYC).", "search for sites and paths on the learned potential PET-OMat-S v1.0.0, corrected to the DFT points so far, 8 runs (65 atoms): 47 to 238 s each on 8 vCPUs (AMD EPYC, Intel Xeon).", "PBEsol points that settle a minimum, and its search for lower states, in the DFT code, 2 runs (65 atoms): 200 to 241 s each on 16 vCPUs (AMD EPYC).", "PBEsol points that settle a saddle, and its search for lower states, in the DFT code (65 atoms): 282 s on 16 vCPUs (AMD EPYC).", "PBEsol single point of a clean slab, with the search for lower states, in the DFT code (64 atoms): 182 s on 16 vCPUs (AMD EPYC).", "PBEsol states of a free atom in the DFT code (1 atoms): 14 s on 8 vCPUs (AMD EPYC).", "PBEsol single points for the adatom's vibrations in the DFT code, 2 runs (65 atoms): 196 to 207 s each on 16 vCPUs (AMD EPYC).", "r²SCAN+rVV10 single point of a clean slab, with the search for lower states, in the DFT code (64 atoms): 345 s on 16 vCPUs (AMD EPYC).", "r²SCAN+rVV10 states of a free atom in the DFT code (1 atoms): 43 s on 8 vCPUs (AMD EPYC).", "r²SCAN+rVV10 points that settle a minimum, and its search for lower states, in the DFT code, 2 runs (65 atoms): 427 to 869 s each on 16 vCPUs (AMD EPYC).", "r²SCAN+rVV10 points that settle a saddle, and its search for lower states, in the DFT code (65 atoms): 984 s on 16 vCPUs (AMD EPYC).", "r²SCAN+rVV10 single points that steer the search in the DFT code (65 atoms): 132 s on 16 vCPUs (AMD EPYC).", "RPBE relaxation of a bulk metal in the DFT code (2 atoms): 8 s on 8 vCPUs (AMD EPYC).", "RPBE relaxation of a clean slab, 2 runs (64 atoms): 40 to 237 s each on 16 vCPUs (AMD EPYC).", "RPBE single point of a clean slab, with the search for lower states, in the DFT code (64 atoms): 200 s on 16 vCPUs (AMD EPYC).", "RPBE states of a free atom in the DFT code (1 atoms): 16 s on 8 vCPUs (AMD EPYC).", "RPBE points that settle a minimum, and its search for lower states, in the DFT code, 2 runs (65 atoms): 202 to 367 s each on 16 vCPUs (AMD EPYC).", "RPBE points that settle a saddle, and its search for lower states, in the DFT code, 2 runs (65 atoms): 309 to 453 s each on 16 vCPUs (AMD EPYC).", "RPBE single points that steer the search in the DFT code, 2 runs (65 atoms): 223 to 270 s each on 16 vCPUs (AMD EPYC)."]}